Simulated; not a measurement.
{"formula": "BaSr2SnN", "space_group": "P4/mmm", "property": "magnetic ground state among collinear orders", "method": {"name": "r²SCAN+rVV10", "program": "dft", "known_error": "On metals with no moment on V to Ni or in an f shell in our tests, it told rightly whether a magnet has a net moment or is an antiferromagnet in 4 of 7, gave moments to 7 of 18 that have no magnetic order, and made weak magnets' moments several times too large. Its competing phases and elements may have used any of our builds. Put on one zero, their energies agreed within 0.13 meV per atom in nine of ten, but about one magnetic run in fifty ended in another state."}, "notes": ["The moments are spins alone, and a site's is that within a sphere whose radius is about 0.4 of its atom's shortest bond.", "The values with spin–orbit coupling rest on a further run, with no atom moved and the spins started along c. All the others leave it out.", "r²SCAN+rVV10 can give a metal moments that are too large, or that the real one lacks, and can choose the wrong order."], "caution": "Some of these results are doubtful; see the notes after them.", "values": {"magnetic_order": "ferromagnetic", "kind_of_order_is_decided_in_this_method": false, "net_moment_μB_per_formula_unit": 0.42, "magnetisation_T": 0.033, "site_moments_μB": {"Ba": 0.03, "N": 0.34}, "spin_polarisation_at_fermi_level_percent": -18, "with_spin_orbit": {"sizes_of_spin_moments_μB": {"N": 0.35}, "net_spin_moment_μB_per_formula_unit": 0.33}, "without_it_on_the_same_k_points": {"sizes_of_spin_moments_μB": {"N": 0.35}, "net_spin_moment_μB_per_formula_unit": 0.33}, "list_of_orders": [{"order": "spins opposed in all of the N–N pairs at 5.28 Å and none at 5.32 Å", "energy_meV_per_magnetic_atom": -1.6}, {"order": "spins opposed in half of the N–N pairs at 5.28 Å and none at 5.32 Å", "energy_meV_per_magnetic_atom": -0.4}, {"order": "parallel spins", "energy_meV_per_magnetic_atom": 0}, {"order": "spins opposed in all of the N–N pairs at 5.28 Å and half at 5.32 Å", "energy_meV_per_magnetic_atom": 38}]}, "structure": {"cell": {"a": 5.284, "c": 5.324}, "sites": [["Ba", "1a", 0, 0, 0], ["Sr", "2e", 0, 0.5, 0.5], ["Sn", "1c", 0.5, 0.5, 0], ["N", "1b", 0, 0, 0.5]], "relaxed_in": "r²SCAN+rVV10", "starting_structure": "a calculated one from the Alexandria database"}, "ground_state": {"method": "r²SCAN+rVV10", "program": "dft", "energy_above_hull_meV_per_atom": 39}, "notes_on_the_results": {"notes": ["By their coarse meshes of k-points, the list's energies can be several meV off.", "The polarisation is averaged over about 0.1 eV, and is negative since it favours the minority spin.", "The magnetic order is undecided, since the lowest states are too close to rank with confidence. One of them has opposed spins and no net moment, and the values are for another.", "No state is clearly lower than this one, of those found from eight collinear starts. The list's distances and energies, per N, are from rougher runs with fewer k-points, on the structure relaxed from parallel spins. With the two compared states relaxed and with the full k-points, the best other state lies 0.1 meV per N lower. That is so slight that parallel spins are shown by convention. The list leaves out the state without moments, which lies at +39."]}}